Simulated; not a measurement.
{"formula": "K3Bi2V3O12", "space_group": "C2/c", "property": "Bader charges", "method": {"name": "r²SCAN, with Bader's analysis of the density", "program": "our DFT code", "known_error": "In our tests on over 100 crystals, our DFT code's and VASP's mean charges of an element differed by 0.01 e in the median, and by about 0.3 e at most, in perchlorates, where our DFT code's match a calculation with all the electrons."}, "notes": ["Sites are numbered by element in the order of the structure's list, and are given only where an element's atoms differ by 0.05 e or more.", "A Bader charge is not an oxidation state: in a salt it's usually smaller, and in an alloy it also counts how the atoms share the space.", "Our own script averages the atoms' charges, and gives any maximum of the density on a bond between two like atoms of a non-metal or metalloid to those atoms.", "The values leave out spin–orbit coupling.", "The remaining notes are on the crystal's structure and ground state.", "With spin–orbit coupling a gap in r²SCAN is usually too narrow, so it needn't be nearer the real one than the gap without."], "caution": "The crystal's structure or ground state is in some doubt; see the notes after the results.", "values": {"mean_charges_e": {"K": 0.88, "Bi": 2.07, "V": 2.25, "O": -1.12}, "charges_of_unlike_sites_e": {"O1": -1.15, "O2": -1.1, "O3": -1.08, "O4": -1.1, "O5": -1.14, "O6": -1.18}, "mean_basin_volumes_Å3": {"K": 19.4, "Bi": 18.5, "V": 7.6, "O": 16.5}}, "structure": {"cell": {"a": 13.949, "b": 13.833, "c": 7.123, "beta": 113.09}, "sites": [["K", "4a", 0, 0, 0], ["K", "4e", 0, 0.2258, 0.25], ["K", "4e", 0, 0.4837, 0.25], ["Bi", "8f", 0.2345, 0.3544, 0.154], ["V", "4e", 0, 0.7441, 0.25], ["V", "8f", 0.241, 0.3891, 0.6372], ["O", "8f", 0.0709, 0.3313, 0.9531], ["O", "8f", 0.0746, 0.184, 0.6712], ["O", "8f", 0.1473, 0.0635, 0.3554], ["O", "8f", 0.1652, 0.4804, 0.6581], ["O", "8f", 0.1761, 0.3348, 0.4015], ["O", "8f", 0.2346, 0.1918, 0.156]], "relaxed_in": "r²SCAN", "starting_structure": "a measured one from the Crystallography Open Database"}, "ground_state": {"method": "r²SCAN", "program": "our DFT code", "energy_above_hull_meV_per_atom": 0, "magnetic_order": "none"}, "notes_on_the_results": {"notes": ["The remaining notes are on the crystal's structure and ground state.", "The ground state's band edges weren't searched for again with spin–orbit coupling, so its gap with that may be too wide.", "Without spin–orbit coupling, a wide gap in r²SCAN of an oxide of Bi is typically within about 10% of the measured edge of absorption."]}, "run_times": {"this_property": ["Our DFT code, r²SCAN single point with Bader charges (40 atoms, 75 k-points): 32 s on 16 vCPUs (AMD EPYC)."]}}